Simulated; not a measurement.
{"formula": "CaRhSb2", "space_group": "R3m", "property": "Bader charges", "method": {"name": "r²SCAN+rVV10, with Bader's analysis of the density", "program": "our DFT code", "known_error": "In our tests on over 100 crystals, our DFT code's and VASP's mean charges of an element differed by 0.01 e in the median, and by about 0.3 e at most, in perchlorates, where our DFT code's match a calculation with all the electrons."}, "notes": ["A Bader charge is not an oxidation state: in a salt it's usually smaller, and in an alloy it also counts how the atoms share the space.", "Our own script averages the atoms' charges, and gives any maximum of the density on a bond between two like atoms of a non-metal or metalloid to those atoms.", "Electrons between the atoms, as in an electride, count as an atom's unless the density has a maximum there.", "The values leave out spin–orbit coupling."], "structure": {"cell": {"a": 4.248, "c": 18.69}, "sites": [["Ca", "3a", 0, 0, 0], ["Rh", "3a", 0, 0, 0.176], ["Sb", "3a", 0, 0, 0.5635], ["Sb", "3a", 0, 0, 0.78]], "relaxed_in": "r²SCAN+rVV10", "starting_structure": "a calculated one from the Alexandria database"}, "values": {"mean_charges_e": {"Ca": 1.37, "Rh": -0.7, "Sb": -0.34}, "mean_basin_volumes_Å3": {"Ca": 15.3, "Rh": 20.8, "Sb": 30.6}}, "ground_state": {"method": "r²SCAN+rVV10", "program": "our DFT code", "energy_above_hull_meV_per_atom": 116, "magnetic_order": "none"}, "run_times": {"this_property": ["Our DFT code, r²SCAN+rVV10 single point with Bader charges (4 atoms, 2,560 k-points): 69 s on 4 vCPUs (Intel Xeon)."]}}